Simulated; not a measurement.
{"formula": "C12H8CdI2N2", "space_group": "C2/c", "property": "Bader charges", "method": {"name": "r²SCAN+rVV10, with Bader's analysis of the density", "program": "our DFT code", "known_error": "In our tests on over 100 crystals, our DFT code's and VASP's mean charges of an element differed by 0.01 e in the median, and by about 0.3 e at most, in perchlorates, where our DFT code's match a calculation with all the electrons."}, "notes": ["Sites are numbered by element in the order of the structure's list, and are given only where an element's atoms differ by 0.05 e or more.", "A Bader charge is not an oxidation state: in a salt it's usually smaller, and in an alloy it also counts how the atoms share the space.", "Our own script averages the atoms' charges, and gives any maximum of the density on a bond between two like atoms of a non-metal or metalloid to those atoms.", "The values leave out spin–orbit coupling.", "The remaining notes are on the crystal's structure and ground state.", "The gap in r²SCAN+rVV10 is typically 20 to 30% too narrow, by our tests.", "With spin–orbit coupling a gap in r²SCAN+rVV10 is usually too narrow, so it needn't be nearer the real one than the gap without."], "structure": {"cell": {"a": 16.298, "b": 11.088, "c": 7.598, "beta": 104.1}, "sites": [["N", "8f", 0.0722, 0.2444, 0.3888], ["H", "8f", 0.0675, 0.1682, 0.8654], ["H", "8f", 0.1656, 0.3325, 0.5728], ["H", "8f", 0.1853, 0.0541, 0.0671], ["H", "8f", 0.2439, 0.144, 0.6936], ["Cd", "4e", 0, 0.4182, 0.25], ["C", "8f", 0.0373, 0.0839, 0.8138], ["C", "8f", 0.0387, 0.138, 0.3204], ["C", "8f", 0.0769, 0.0264, 0.3839], ["C", "8f", 0.1426, 0.2446, 0.5199], ["C", "8f", 0.1534, 0.0297, 0.5181], ["C", "8f", 0.186, 0.1389, 0.5874], ["I", "8f", 0.1136, 0.4116, 0.9819]], "relaxed_in": "r²SCAN+rVV10", "starting_structure": "a measured one from the Crystallography Open Database"}, "values": {"mean_charges_e": {"N": -1.33, "H": 0.09, "Cd": 1.03, "C": 0.17, "I": -0.55}, "charges_of_unlike_sites_e": {"C1": -0.03, "C2": 0.53, "C3": 0.0, "C4": 0.57, "C5": -0.03, "C6": -0.02}, "mean_basin_volumes_Å3": {"N": 14.0, "H": 6.7, "Cd": 17.7, "C": 10.1, "I": 50.3}}, "ground_state": {"method": "r²SCAN+rVV10", "program": "our DFT code", "energy_above_hull_meV_per_atom": 177, "magnetic_order": "none"}, "notes_on_the_results": {"notes": ["The basins leave out 3% of the cell, where the density is under 0.001 electrons per bohr³."]}, "run_times": {"this_property": ["Our DFT code, r²SCAN+rVV10 single point with Bader charges (50 atoms, 60 k-points): 28 s on 16 vCPUs (AMD EPYC)."]}}